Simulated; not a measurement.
{"formula": "Pd7AgGa2", "space_group": "I4/mmm", "property": "optical response and colour of a metal", "method": {"name": "r²SCAN", "program": "dft", "known_error": "In our tests on 21 metals, its reflectance near 633 nm missed the measured one by 4 percentage points in the median, but by 19 to 28 in copper, TiN and AuAl₂, and in an earlier test by 38 in VN."}, "notes": ["The spectrum is that of independent particles, without local fields or spin–orbit coupling. The free electrons' damping isn't calculated, but taken as 0.1 eV. The transitions between bands are smeared by 0.1 eV, and their lifetimes, which would smooth peaks and dips, are left out.", "A reflectance is a flat surface's at normal incidence, and the colour is that of its mirror reflection in daylight. They and ε are means over polarisations. The film is free-standing and has that mean ε, and the sunlight is AM1.5G. The sphere is far smaller than the wavelength, and a value for a range is a mean over photon energy.", "The lowest plasmon is taken as the first energy at which ε₁ rises through zero with an ε₂ under 2, or under 5 if that zero is sharp."], "values": {"unscreened_plasma_energy_of_free_electrons_eV": 4.73, "least_unscreened_plasma_energy_over_polarisations_eV": 4.18, "polarisation_of_plasmon_and_onset": "across c", "lowest_plasmon_eV": null, "interband_onset_eV": null, "reflectance_percent": {"450 nm": 52, "550 nm": 57, "633 nm": 58, "650 nm": 59}, "permittivity_at_633_nm": {"ε1": -4.9, "ε2": 18}, "interband_ε2": {"0.5 eV": 46, "0.75 eV": 41, "1 eV": 31, "1.25 eV": 26, "1.5 eV": 24, "2 eV": 18, "3 eV": 11, "5 eV": 5.5}, "plasmonic_quality_−ε1/ε2_at_633_nm": 0.27, "colour_CIELAB": {"L*": 80, "a*": -1, "b*": 5, "C*": 5}, "sunlight_absorbed_by_an_opaque_piece_percent": 38, "daylight_through_a_10_nm_film_percent": 26, "width_of_hyperbolic_range_eV": 0.0, "absorption_of_a_small_sphere_in_water_um2_per_um3": {"400 to 700 nm": 19, "700 to 1350 nm": 5.4}, "mean_interband_ε2_from_800_to_2500_nm": 32}, "structure": {"cell": {"a": 4.068, "c": 19.34}, "sites": [["Pd", "2a", 0, 0, 0], ["Pd", "4d", 0, 0.5, 0.25], ["Pd", "8g", 0, 0.5, 0.1001], ["Ag", "2b", 0, 0, 0.5], ["Ga", "4e", 0, 0, 0.1738]], "relaxed_in": "r²SCAN", "starting_structure": "a calculated one from the Alexandria database"}, "ground_state": {"method": "r²SCAN", "program": "dft", "energy_above_hull_meV_per_atom": 82, "magnetic_order": "none"}, "notes_on_the_results": {"notes": ["The free electrons' plasma energy is 4.73 eV (5.0 across c and 4.2 along c). The plasmon is given for light polarised across c, where the crystal conducts best. That polarisation's ε₁ first rises through zero at 7.23 eV, but with an ε₂ of 2.4 that is too damped to count as a plasmon. With such a loss a zero counts only if its width is under a fifth of its energy, and this one's width is 4.71 eV. That polarisation has no plasmon up to 24 eV.", "For light polarised across c, the ε₂ of the transitions between bands is already over 1 at 0.3 eV, the lowest energy that is looked at, so no onset is given.", "At 633 nm, depending on the polarisation, it reflects 59% across c and 56% along c, a contrast of 4 points by the unrounded values.", "The absorption of a small sphere of it in water has no strong, clear peak between 0.5 and 5 eV, but rises to 90 μm² per μm³ by 5 eV. The sphere's plasmon needs ε₁ near −3.5 and a small ε₂.", "From 7.12 eV to 7.22 eV, ε₁ is negative for one polarisation and positive for another. But to count as hyperbolic it has to be larger in size than ε₂ in both, and no such range is 0.05 eV wide. Within that stretch it comes nearest at 7.15 eV, where ε is −0.08 + 2.4i across c and 0.08 + 2.4i along c."]}, "run_times": {"this_property": ["r²SCAN single point with independent-particle optics (10 atoms, 512 k-points, 171 bands, k·p interpolation between the k-points): 3.9 min on 4 vCPUs (Intel Xeon)."]}}